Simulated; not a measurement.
{"formula": "LiAuIn2Te4", "space_group": "I-42m", "property": "refractive index and optical absorption", "method": {"name": "r²SCAN+rVV10 by independent particles, moved to HSE06's gap, without excitons, local fields, phonons or spin–orbit coupling", "program": "dft", "known_error": "In our tests on 54 crystals with direct gaps over 1.2 eV, it missed the refractive index measured below the gap by 3% on average, while Abbe numbers were about a quarter too high, and absorption near the edge was often only half the measured."}, "notes": ["If p, d or f levels of Au and Te form a band edge, spin–orbit coupling mixes them, which can shrink the spread between polarisations.", "The onsets share the error of HSE06's gap. In our tests on 150 semiconductors to which it gave 1 to 4 eV, HSE06 missed the measured gap by 0.3 eV on average, and was up to about 1 eV too narrow in ionic ones.", "The remaining notes are on the crystal's structure and ground state.", "Without spin–orbit coupling, a narrow gap in r²SCAN+rVV10 of a compound of Sb, Te, Hg or Tl can be too wide as well as too narrow.", "With spin–orbit coupling a gap in r²SCAN+rVV10 is usually too narrow, so it needn't be nearer the real one than the gap without."], "caution": "Some of these results are doubtful; see the notes after them.", "structure": {"cell": {"a": 6.331, "c": 12.949}, "sites": [["Li", "2a", 0, 0, 0], ["Au", "2b", 0, 0, 0.5], ["In", "4d", 0, 0.5, 0.25], ["Te", "8i", 0.2476, 0.2476, 0.1186]], "relaxed_in": "r²SCAN+rVV10", "starting_structure": "a calculated one from the Alexandria database"}, "values": {"refractive_index_at_long_wavelengths": 2.98, "electronic_permittivity": 8.88, "refractive_index_at_589_nm": 3.51, "refractive_index_at_589_nm_by_polarisation": {"across c": 3.46, "along c": 3.6}, "birefringence_at_long_wavelengths": 0.114, "birefringence_at_589_nm": 0.134, "abbe_number": null, "onset_of_direct_absorption_at_1_per_μm_eV": 1.08, "onset_above_band_gap_eV": 0.07, "onset_of_direct_absorption_at_10_per_μm_eV": 1.98, "direct_absorption_at_589_nm_per_μm": 15, "efficiency_of_an_ideal_solar_cell_0.5_μm_thick_by_direct_absorption_percent": 29.2}, "ground_state": {"method": "r²SCAN+rVV10", "program": "dft", "energy_above_hull_meV_per_atom": 33, "magnetic_order": "none"}, "notes_on_the_results": {"notes": ["Every transition is moved up by 0.39 eV, which makes the least direct gap 1.00 eV, as in HSE06. That is also its band gap.", "The transition across r²SCAN+rVV10's least direct gap, at Γ, is allowed: its Kane energy 2|p|²/m is 3.35 eV, as a mean over polarisations (5.0 across c and 0.00 along c). That is summed over the 2 transitions within about 0.03 eV of the lowest. Another strong transition lies only 0.11 eV higher, and isn't counted.", "Some polarisation reaches 1 per μm at 1.04 eV, and at 1.13 eV all of them do, a spread of 0.09 eV. By axis, it is first reached at 1.04 eV across c and 1.13 eV along c.", "Up to 8 eV, the mean ε₂, smoothed by 0.1 eV, has peaks of 9.5 at 3.7 eV, 11 at 4.4 eV, 11 at 5.2 eV and 8.8 at 6.3 eV.", "Light of 589 nm lies above the direct gap, so the index there is the real part of a complex one, which we haven't tested and which can change fast with the wavelength. The mean index doesn't rise from 656 nm to 486, where it is 3.41 and 3.08, so it has no Abbe number.", "Sunlight (AM1.5G) offers 48.0 mA/cm² above the band gap of 1.00 eV, of which a film 500 nm thick on a mirror, with no reflection at its front, absorbs 44.6. With only the radiative loss of a perfect absorber with that gap, a film's efficiency would be 29.2%.", "Spin–orbit coupling, which is left out, narrows the least direct gap by 0.24 eV, and may move the onsets by as much."]}, "run_times": {"this_property": ["HSE06 single point with band energies (8 atoms, 75 k-points, bands at 3 k-points): 54 s on 16 vCPUs (Intel Xeon).", "r²SCAN+rVV10 single point with independent-particle optics (8 atoms, 147 k-points, 102 bands, k·p interpolation between the k-points): 1.8 min on 4 vCPUs (Intel Xeon).", "r²SCAN+rVV10 single point with independent-particle optics (8 atoms, 147 k-points, 1 k-point for the optics, 14 empty bands): 69 s on 4 vCPUs (Intel Xeon).", "Together these used 26 vCPU-minutes."]}}